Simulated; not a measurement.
{"step": "HfF4* + SiCl3* → HfF3* + SiCl3F*", "face": "HfSi(210)", "about": "Part of a network of reactions for the thermal atomic layer deposition of HfSi on itself. The slab was cut from the crystal at rev-vdW-DF2's lattice (a = 6.878, b = 3.778, c = 5.234 Å), and is 6.0 Å thick, with its lowest 42% of atoms held and Si outermost. In rev-vdW-DF2 it had the lowest surface energy of 39 endings of 9 low-index faces that aren't polar, each in its smallest cell, at chemical potentials midway between those of the film's equilibria with its two neighbouring solids. In rev-vdW-DF2's tests of this slab with Cl, CO and an adatom, a finer k-mesh than the energies' moved an energy of adsorption by up to 0.004 eV (0.2%), a wider cell (where the site was the same) by 0.009 eV (0.5%), and more held layers by 0.07 eV (4.1%), where the percentages are of those energies' mean size.", "method": "Plane-wave PAW DFT in our DFT code. rev-vdW-DF2 made the structures and vibrations, from starts that learned potentials proposed, and r²SCAN+rVV10, optB88-vdW and RPBE are single points on those structures. optB88-vdW is close kin to rev-vdW-DF2, so their agreement shows little, and RPBE has no dispersion, so it binds large fragments too weakly. A star marks what is adsorbed. Each fragment is alone in its cell on a clean face, where a film that grows is crowded and rough. Energies are electronic, with no zero-point energy unless they say so. The slab is Hf24Si24, with its lowest 20 atoms held, in a cell of 1.07 nm² by 22.5 Å, with a dipole correction. Its k-mesh is 2×2 shifted for structures and 3×3 for energies, which are extrapolated from a Gaussian smearing of 0.2 eV. Each energy had a search for lower electronic states. rev-vdW-DF2's also tested for a magnet, and the other methods have spin only where it found one. Wavenumbers are with the slab held still, so by the reduced mass the stretch of a bond to one of its atoms is too low, by up to about half where that atom is much the lighter. Reactants and products are each at their lowest found, and apart, from runs that aren't among those timed here. For a metal complex that any cycle doses, a whole silane, H2, O2, O3 and N2O, that is only among the forms in which it lands from the gas. Atoms count as bonded within 1.22 times the sum of their covalent radii plus 0.1 Å, and hollows of different stacking aren't told apart.", "search": "The learned potential PET-MAD began 18 scans and 40 guesses with the bonds half made, and refined the lowest, which it also tried at 24 other places. Another learned potential climbed from 32 copies of the lowest tops. DFT tried 1 of the lowest paths, and a lower one may exist. Moves between sites and conformers are taken to be faster than the step. One calculator jumped between all these structures, which is the likely cause of any warning on its trajectory's energy.", "known_errors": ["Against 15 barriers of small molecules on Ru, Rh, Ir and NiAl, derived from measurements (three are those of functionals that match molecular beams, one of them RPBE), the mean absolute error was 0.41 eV (46% of the mean size) in rev-vdW-DF2, 0.50 (55%) in r²SCAN+rVV10, 0.35 (39%) in optB88-vdW and 0.16 (18%) in RPBE. On average rev-vdW-DF2 put the 7 from the gas 0.56 eV (77%) too low, the 5 splittings on the surface 0.29 eV (31%) too low and the 3 recombinations 0.28 eV (22%) too high. In rev-vdW-DF2, 29 differences between them of over 0.2 eV (0.87 on average) were 58% off, and 86% had the right sign. So rev-vdW-DF2 missed our pass mark (0.2 eV and 25%, with differences under 50% off and 85% right in sign). RPBE met it. Trends between faces are barely tested. No measured case had a halogen, a precursor or a large ligand, or was on Mo or a silicide.", "In all 26 whole reactions that were checked against tabulated enthalpies (of metal halides, carbonyls and RuO₄), all four methods put the way from the gaseous precursor to the film too far uphill, by a mean 1.6 to 1.9 eV a molecule (47% to 57% of the mean size). Their spread doesn't show this error, and how it's shared among the steps is unknown.", "A random 162 steps were searched again on PET-MAD alone, about three times as hard and from another seed. In rev-vdW-DF2 its top was over 0.1 eV lower (about 14% of a typical barrier) in 24, and that much higher in 11. Only 10 of the lower ones were converged saddles that lead to the products, and those were at most 0.5 eV lower.", "As a test of the program alone, VASP made r²SCAN+rVV10 single points on the same structures for 1099 steps of smaller fragments without spin. Its barriers differed from our DFT code's by a mean 0.004 eV (0.6% of their mean size), and by at most 0.03."], "outcome": "The top is a saddle that was converged on DFT's forces, with a negative curvature along its mode. DFT relaxations from its two sides gave the structures before and after it. Those could stop at 0.05 eV/Å, so either may be a shelf and no true minimum.", "top_above_the_reactants_eV": {"rev-vdW-DF2": 1.48, "r²SCAN+rVV10": 1.45, "optB88-vdW": 1.46, "RPBE": 1.58, "range": "0.13 eV, 9% of their mean size (0.03 eV without RPBE)"}, "reaction_energy_eV": {"rev-vdW-DF2": 2.23, "r²SCAN+rVV10": 2.18, "optB88-vdW": 2.24, "RPBE": 1.66, "range": "0.58 eV, 28% of their mean size (0.06 eV without RPBE)", "signs": "agree"}, "rates": {"about": "By transition-state theory, at kT/h over the highest in free energy of the top and the two sides, with no tunnelling, diffusion or count of equivalent paths. Where two fragments meet, a constant is per site, and is to be multiplied by both coverages. The adsorbate's atoms vibrate harmonically on a rigid slab, with imaginary modes and those under 50 cm⁻¹ raised to that, which understates the entropy of what is loosely bound.", "°C": [200, 300, 400], "backward": {"rev-vdW-DF2_zero_point_change_to_the_top_eV": -0.05, "rev-vdW-DF2_prefactor_over_the_top_at_300_°C_per_s": "4.7e+11", "log10_rate_constant_per_s": {"rev-vdW-DF2": [13.0, 13.1, 13.1], "r²SCAN+rVV10": [13.0, 13.1, 13.1], "optB88-vdW": [13.0, 13.1, 13.1], "RPBE": [13.0, 12.8, 12.7], "range": [0.0, 0.3, 0.4], "range_without_RPBE": [0.0, 0.0, 0.0]}}}, "in_rev-vdW-DF2": {"apart": {"HfF4*": "Hf to 3 Hf and 2 Si; F to 1 Hf (×3)", "SiCl3*": "Si to 1 Hf; Cl to 1 Hf (×2)", "HfF3*": "Hf to 3 Hf and 2 Si; F to 1 Hf (×2)", "SiCl3F*": "Cl to 1 Hf"}, "along_the_path": {"before": {"eV_against_the_top_on_the_structures_mesh": -0.38, "parting_Hf1–F5_Å": 2.15, "forming_F5–Si7_Å": 3.11, "bonded": "Hf to 3 Hf and 2 Si; F to 1 Hf (×3); Cl to 1 Hf (×2); Si to 1 Hf and 1 Si"}, "top": {"eV_against_the_top_on_the_structures_mesh": 0.0, "parting_Hf1–F5_Å": 2.67, "forming_F5–Si7_Å": 2.0, "bonded": "Hf to 3 Hf and 2 Si; F to 1 Hf (×3); Cl to 1 Hf (×2); Si to 1 Si"}, "after": {"eV_against_the_top_on_the_structures_mesh": -0.11, "parting_Hf1–F5_Å": 3.3, "forming_F5–Si7_Å": 1.7, "bonded": "Hf to 3 Hf and 2 Si; F to 1 Hf (×3); Si to 1 Hf and 1 Si; Cl to 1 Hf"}}, "at_the_top": {"bonds_to_the_slab_Å": {"Hf1–Si(s)": [2.71, 2.79], "Hf1–Hf(s)": [3.38, 3.41, 3.56], "F2–Hf(s)": [2.4], "F3–Hf(s)": [2.15], "F5–Hf(s)": [2.19], "Cl6–Hf(s)": [3.08], "Si7–Si(s)": [2.32], "Cl9–Hf(s)": [2.56]}, "own_bonds_Å": {"Hf1–F2": 2.0, "Hf1–F3": 2.07, "Hf1–F4": 1.91, "Hf1–F5": 2.67, "Hf1–Cl6": 2.83, "F5–Si7": 2.0, "Cl6–Si7": 2.19, "Si7–Cl8": 2.06, "Si7–Cl9": 2.45}, "bader_charge_e": -1.11, "bader_charges_e": {"Hf1": 2.31, "F2": -0.74, "F3": -0.75, "F4": -0.67, "F5": -0.83, "Cl6": -0.72, "Si7": 1.63, "Cl8": -0.69, "Cl9": -0.65}, "work_function_eV": {"clean": 4.4, "with_it": 4.99}, "d_band_centre_of_the_bonded_atoms_when_clean_eV": 1.41, "largest_move_of_a_slab_atom_Å": 0.25, "wavenumbers_cm-1": "118i 44 60 73 73 81 91 97 104 113 125 140 167 184 192 207 221 244 260 273 336 359 401 413 474 545 611", "structure_Å": "Hf1 0.00 0.00 1.73; F2 -1.99 0.14 1.63; F3 -0.19 2.06 1.72; F4 0.03 -0.86 3.43; F5 2.24 -1.46 1.77; Cl6 2.49 1.26 2.22; Si7 3.90 -0.41 2.11; Cl8 4.17 -1.25 3.97; Cl9 5.74 1.21 2.24; Si(s) 0.34 0.10 -0.96; Hf(s) -2.34 0.11 -0.75; Hf(s) -0.23 2.67 -0.34; Hf(s) 2.09 -2.00 -0.35; Si(s) -0.62 -2.10 -0.01; Hf(s) 2.75 1.31 -0.84; Si(s) 4.48 -0.75 -0.12; Hf(s) 6.10 1.52 -0.27"}}, "notes": ["SiCl3F* is taken as it lands from the gas, with no full bond from its Si to the slab. A form with one may be much lower, and may be the one in which it lands on another face.", "Past the top further bonds part, to give Hf(SiCl2F)F3* + Cl*, so the path doesn't end at the equation's products, and any backward rate follows only from detailed balance. ", "In rev-vdW-DF2, r²SCAN+rVV10, optB88-vdW, RPBE the top lies below the reactants or the products, so the barrier is only the rise to the higher of those."], "run_times": ["a search for a fragment's poses with the learned potential PET-MAD (53 atoms): 511 s on 16 vCPUs (AMD EPYC).", "a search for a step's saddles with the learned potential PET-MAD (57 atoms): 1,129 s on 16 vCPUs (AMD EPYC).", "rev-vdW-DF2 search for a saddle and its ends in our DFT code, with the learned potential PET-MAD choosing the steps (57 atoms): 251 s on 16 vCPUs (AMD EPYC).", "rev-vdW-DF2 relaxation of a slab in our DFT code (48 atoms): 69 s on 16 vCPUs (Intel Xeon).", "rev-vdW-DF2 single point on a slab in our DFT code, with a search for lower electronic states, 3 runs (48 to 57 atoms): 25 to 248 s each on 16 vCPUs (AMD EPYC, Intel Xeon).", "r²SCAN+rVV10 single point on a slab in our DFT code, with a search for lower electronic states, 2 runs (48 to 57 atoms): 90 to 156 s each on 16 vCPUs (AMD EPYC).", "optB88-vdW single point on a slab in our DFT code, with a search for lower electronic states, 2 runs (48 to 57 atoms): 48 to 50 s each on 16 vCPUs (AMD EPYC).", "RPBE single point on a slab in our DFT code, with a search for lower electronic states, 2 runs (48 to 57 atoms): 24 to 41 s each on 16 vCPUs (AMD EPYC, Intel Xeon).", "searches for saddles and their ends with a learned potential, and not DFT (57 atoms): 29 s on one shared H100.", "rev-vdW-DF2 force constants of an adsorbate by finite differences in our DFT code, 2 runs (57 atoms): 258 to 406 s each on 16 vCPUs (AMD EPYC)."]}